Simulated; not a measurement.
{"material": "amorphous SiO₂/largely crystalline HfO₂ with an oxide layer of 50% Ge and 50% Lu", "family": "dipole layers between amorphous silica and largely crystalline hafnia", "design": {"dopant": "Ge", "codopant": "Lu", "share": 50}, "added_cations_1e14_per_cm2": {"Ge": 3.63, "Lu": 3.63}, "method": "Learned potentials made this structure. NEP89 quenched the two films, and PET-MAD relaxed them, and then, with every mass set to 25 u, melted the middle of the stack at 5000 K, held it at 3200 K for 4.5 ps, cooled it to 1400 K in 9 ps and then to 100 K, and relaxed it. r²SCAN at 500 eV (PAW, Γ point, dipole correction) then relaxed it for up to 12 steps, towards 0.12 eV/Å. Atoms tagged 0 stayed where the potentials put them, and those tagged 2 moved as one body. The undoped stacks' and crystalline oxides' values were calculated beforehand in the DFT code, with the same PAW files. A threshold shift is the vacuum step of a blank, which is the same stack with a layer of HfO₂, less this stack's.", "check_against_measurements": "This method missed its check: for six elements, differences between mean shifts were 0.32 V off, where 0.25 was allowed and predicting no change gives 0.44. That supports a large change's direction, and not its size. The other quantities are unchecked. No measured shift was compared for Ge. No measured shift was compared for Lu.", "limits": "There is no silicon channel, gate metal or fixed charge, and the layer was put at the interface by hand. The potentials have no explicit long-range electrostatics. PET-MAD's energies favour large dipoles more than r²SCAN's do, so it probably exaggerates differences between layers. The slab's free faces can set its gap. The melt's height is fixed by an assumed volume for each oxide, which the added thickness mostly repeats.", "note": "This is one small glass. Its step scatters from glass to glass by 0.6 to 1.2 V, depending on the layer, so only the mean of many is a prediction. A state's shares are as the DFT code divides it among the atoms, and another division would give other shares.", "zero_of_the_shifts": "The blank only adds HfO₂ to HfO₂, which should shift nothing, yet its vacuum step lies 0.26 ± 0.05 V from that of the stack with no layer, for an unknown cause. So the zero of these shifts is unsure by about that much, and those from the blank were mostly more negative than the measured ones. This layer's mean shift is negative from the blank and positive from the stack with no layer, so the calculation doesn't show which way it moves a threshold.", "threshold_shift_of_all_cells_V": {"mean": -0.124, "standard_error": 0.075, "cells": 124, "mean_from_the_stack_with_no_layer": 0.142}, "r2SCAN": {"vacuum_step_hafnia_less_silica_eV": 1.226, "slab_gap_eV": 2.596, "highest_filled_state_shares": {"Si": 0.0, "O": 0.96, "Hf": 0.04, "Lu": 0.0, "Ge": 0.0}, "lowest_empty_state_shares": {"Si": 0.33, "O": 0.65, "Hf": 0.0, "Lu": 0.02, "Ge": 0.0}, "threshold_shift_V": -2.699, "largest_force_left_eV_per_angstrom": 0.062, "dopants": {"Ge": {"effective_coordination_number": 3.96, "oxygen_bond_angstrom": 1.767, "share_of_its_oxygens_on_Si": 0.14, "share_of_its_oxygens_on_Hf": 0.64}, "Lu": {"effective_coordination_number": 5.07, "oxygen_bond_angstrom": 2.2, "share_of_its_oxygens_on_Si": 0.37, "share_of_its_oxygens_on_Hf": 0.74}}, "Si_O_Si_bridges": 43, "oxygens_on_one_Si": 9, "O_O_bonds": 0}, "structure_from_the_learned_potentials": {"cell_angstrom": [10.5, 10.5, 29.0], "elements": "Si Si O O O O O Si O O Si O O O Si O O O Si O O Si Si O O O O Si O O O O Si O Si O Si O Si O O O O O Si O Si Si Si O O Si Si O O O O O O Si O O O O O Si O Si Si O Si O O O O Hf O Hf Hf Hf O O O O O O Hf Hf Hf O O O Hf Hf Hf O O O O O Hf O O O O Hf Hf O O Hf O Hf O O O Hf Hf O O O Hf Hf O O Hf O Hf Hf O Hf O Hf O O O O O O O O O O O O O O O O Lu O O O O O Ge O Ge Lu Ge Ge Lu Lu O O O O", "tags": "0001110101000000110010010001101100011110110111111000000001011011000101102221221221121121121221121121222211112222121212121211112221221111111122221111111111111111111111", "positions_angstrom": [[7.484, 8.54, 6.134], [7.099, 0.85, 6.122], [1.597, 6.34, 5.791], [5.903, 9.266, 11.755], [0.954, 3.943, 14.995], [8.263, 10.348, 11.475], [4.735, 9.194, 8.8], [1.715, 8.858, 11.475], [6.748, 2.186, 5.256], [0.144, 0.901, 11.027], [2.865, 2.581, 6.259], [6.34, 3.605, 7.366], [8.898, 7.745, 6.18], [1.711, 3.65, 5.822], [1.023, 4.974, 6.433], [5.766, 0.5, 7.022], [2.167, 4.857, 12.741], [7.948, 5.017, 11.881], [5.43, 6.338, 5.897], [4.28, 2.982, 5.619], [9.213, 3.016, 10.934], [6.027, 9.98, 8.272], [9.657, 0.68, 7.952], [0.53, 7.571, 15.075], [5.428, 6.012, 7.512], [2.886, 7.628, 7.748], [1.308, 4.886, 8.035], [2.035, 3.604, 13.823], [1.406, 5.998, 10.41], [9.919, 5.189, 6.241], [6.558, 0.256, 9.587], [1.989, 7.53, 12.382], [6.574, 5.019, 8.149], [10.076, 2.051, 8.747], [5.82, 3.424, 5.826], [1.445, 3.064, 10.101], [6.64, 0.134, 11.24], [3.331, 3.275, 14.738], [1.352, 6.084, 12.071], [6.456, 7.503, 5.468], [1.781, 2.263, 12.914], [9.598, 5.1, 9.661], [7.07, 8.876, 7.682], [0.283, 6.77, 17.415], [8.46, 4.372, 10.501], [6.975, 4.442, 9.687], [8.74, 6.094, 12.881], [1.984, 0.68, 13.373], [9.662, 10.12, 10.734], [3.097, 2.569, 7.858], [2.08, 8.963, 5.662], [1.762, 10.338, 6.493], [2.645, 7.499, 6.144], [8.332, 1.097, 7.142], [2.472, 10.2, 7.936], [7.482, 9.965, 5.322], [10.321, 6.966, 8.192], [2.468, 8.659, 10.071], [4.007, 6.961, 5.454], [0.442, 5.819, 9.16], [2.296, 10.203, 12.107], [2.395, 1.121, 5.738], [9.471, 10.053, 9.105], [3.889, 4.082, 9.929], [0.201, 0.15, 6.822], [9.241, 6.435, 7.071], [7.943, 5.784, 7.762], [0.009, 2.288, 10.265], [3.154, 8.936, 8.67], [0.087, 8.883, 11.23], [2.697, 3.439, 9.17], [5.884, 4.93, 5.17], [5.565, 4.278, 21.814], [5.567, 7.778, 21.807], [8.093, 0.785, 22.008], [2.538, 3.632, 16.7], [8.09, 7.783, 22.005], [4.309, 0.778, 23.391], [7.152, 0.765, 16.202], [9.558, 4.28, 23.403], [2.839, 7.775, 21.998], [6.359, 7.422, 16.728], [3.169, 7.4, 18.199], [0.318, 0.791, 21.81], [8.05, 7.505, 12.536], [7.129, 1.962, 17.886], [4.31, 4.276, 23.397], [4.817, 5.989, 17.585], [2.735, 0.941, 19.454], [5.598, 2.53, 23.771], [3.608, 4.324, 18.21], [0.314, 4.278, 21.82], [9.559, 7.781, 23.392], [2.108, 7.462, 16.474], [7.74, 3.784, 18.692], [3.159, 2.524, 23.826], [2.368, 9.522, 20.186], [1.741, 2.808, 20.094], [0.35, 9.533, 23.754], [3.919, 8.428, 15.793], [1.727, 9.529, 22.287], [0.316, 7.777, 21.809], [2.843, 0.781, 22.001], [3.16, 9.526, 23.812], [5.91, 4.824, 19.004], [6.05, 0.879, 19.368], [4.346, 4.155, 20.075], [3.563, 5.999, 20.413], [8.409, 6.036, 23.825], [9.562, 0.782, 23.395], [5.569, 0.788, 21.812], [1.723, 2.528, 22.3], [0.616, 0.179, 14.052], [5.598, 9.529, 23.759], [6.632, 9.999, 17.739], [6.975, 6.031, 22.296], [6.985, 4.238, 15.046], [8.09, 4.282, 22.017], [0.809, 4.065, 17.681], [3.16, 6.031, 23.823], [3.803, 7.923, 19.993], [6.977, 9.533, 22.295], [5.706, 3.962, 13.41], [9.219, 8.333, 19.044], [0.042, 9.476, 15.471], [4.299, 2.111, 19.894], [4.307, 7.776, 23.386], [1.722, 6.026, 22.299], [8.411, 9.532, 23.823], [7.235, 8.362, 18.611], [0.349, 6.033, 23.771], [6.974, 2.532, 22.302], [1.578, 9.512, 16.685], [8.418, 5.856, 18.895], [4.269, 10.405, 18.668], [9.463, 3.279, 19.499], [8.334, 4.177, 16.681], [2.952, 5.679, 16.212], [5.702, 7.231, 13.947], [6.253, 9.839, 14.924], [8.411, 2.531, 23.83], [5.598, 6.03, 23.763], [0.35, 2.528, 23.774], [2.839, 4.277, 22.014], [5.138, 1.417, 16.091], [6.844, 9.654, 20.17], [7.211, 2.28, 14.815], [3.279, 0.583, 14.313], [5.416, 4.509, 11.456], [10.295, 5.995, 12.479], [6.877, 2.579, 20.23], [0.658, 5.773, 19.887], [8.534, 5.525, 14.377], [5.54, 6.513, 11.313], [9.938, 6.753, 18.984], [5.56, 7.396, 19.131], [6.263, 7.685, 12.348], [5.115, 1.87, 13.996], [0.521, 3.986, 19.511], [5.639, 8.282, 15.356], [10.085, 5.201, 16.085], [3.608, 0.074, 16.458], [8.893, 10.232, 16.115], [5.592, 4.818, 16.216], [2.481, 1.679, 17.539], [5.988, 1.386, 11.983]]}, "structure_after_r2SCAN": {"cell_angstrom": [10.5, 10.5, 29.0], "elements": "Si Si O O O O O Si O O Si O O O Si O O O Si O O Si Si O O O O Si O O O O Si O Si O Si O Si O O O O O Si O Si Si Si O O Si Si O O O O O O Si O O O O O Si O Si Si O Si O O O O Hf O Hf Hf Hf O O O O O O Hf Hf Hf O O O Hf Hf Hf O O O O O Hf O O O O Hf Hf O O Hf O Hf O O O Hf Hf O O O Hf Hf O O Hf O Hf Hf O Hf O Hf O O O O O O O O O O O O O O O O Lu O O O O O Ge O Ge Lu Ge Ge Lu Lu O O O O", "tags": "0001110101000000110010010001101100011110110111111000000001011011000101102221221221121121121221121121222211112222121212121211112221221111111122221111111111111111111111", "positions_angstrom": [[7.484, 8.54, 6.134], [7.099, 0.85, 6.122], [1.597, 6.34, 5.791], [5.858, 9.368, 11.689], [0.862, 4.117, 14.927], [8.242, 10.415, 11.456], [4.735, 9.194, 8.8], [1.716, 8.948, 11.468], [6.748, 2.186, 5.256], [0.13, 0.941, 11.012], [2.865, 2.581, 6.259], [6.34, 3.605, 7.366], [8.898, 7.745, 6.18], [1.711, 3.65, 5.822], [1.023, 4.974, 6.433], [5.766, 0.5, 7.022], [2.14, 4.945, 12.694], [7.944, 5.108, 11.845], [5.43, 6.338, 5.897], [4.28, 2.982, 5.619], [9.176, 3.039, 10.919], [6.027, 9.98, 8.272], [9.657, 0.68, 7.952], [0.394, 7.629, 15.032], [5.428, 6.012, 7.512], [2.886, 7.628, 7.748], [1.308, 4.886, 8.035], [1.956, 3.715, 13.802], [1.404, 6.075, 10.396], [9.919, 5.189, 6.241], [6.564, 0.298, 9.549], [1.991, 7.624, 12.378], [6.574, 5.019, 8.149], [10.076, 2.051, 8.747], [5.82, 3.424, 5.826], [1.425, 3.104, 10.078], [6.626, 0.224, 11.216], [3.253, 3.397, 14.706], [1.331, 6.188, 12.064], [6.456, 7.503, 5.468], [1.672, 2.376, 12.884], [9.604, 5.09, 9.641], [7.07, 8.876, 7.682], [0.217, 7.009, 17.413], [8.445, 4.409, 10.502], [6.966, 4.465, 9.676], [8.71, 6.217, 12.835], [1.919, 0.784, 13.303], [9.646, 10.163, 10.74], [3.097, 2.569, 7.858], [2.08, 8.963, 5.662], [1.762, 10.338, 6.493], [2.645, 7.499, 6.144], [8.332, 1.097, 7.142], [2.472, 10.2, 7.936], [7.482, 9.965, 5.322], [10.321, 6.966, 8.192], [2.459, 8.685, 10.063], [4.007, 6.961, 5.454], [0.441, 5.832, 9.17], [2.305, 10.325, 12.021], [2.395, 1.121, 5.738], [9.465, 10.06, 9.103], [3.866, 4.163, 9.859], [0.201, 0.15, 6.822], [9.241, 6.435, 7.071], [7.943, 5.784, 7.762], [-0.011, 2.328, 10.268], [3.154, 8.936, 8.67], [0.086, 8.938, 11.223], [2.672, 3.48, 9.146], [5.884, 4.93, 5.17], [5.435, 4.514, 21.77], [5.438, 8.014, 21.763], [7.963, 1.02, 21.964], [2.457, 3.832, 16.678], [7.96, 8.018, 21.961], [4.179, 1.014, 23.347], [7.114, 0.933, 16.172], [9.428, 4.516, 23.359], [2.709, 8.011, 21.954], [6.295, 7.62, 16.678], [3.087, 7.617, 18.151], [0.188, 1.027, 21.766], [8.017, 7.616, 12.451], [7.035, 2.184, 17.82], [4.18, 4.512, 23.352], [4.759, 6.203, 17.561], [2.633, 1.172, 19.434], [5.469, 2.766, 23.727], [3.526, 4.541, 18.162], [0.184, 4.514, 21.776], [9.429, 8.017, 23.348], [2.039, 7.633, 16.447], [7.625, 4.008, 18.648], [3.029, 2.76, 23.782], [2.276, 9.751, 20.14], [1.633, 3.049, 20.038], [0.22, 9.769, 23.71], [3.865, 8.629, 15.75], [1.597, 9.765, 22.243], [0.186, 8.013, 21.765], [2.713, 1.017, 21.956], [3.03, 9.762, 23.768], [5.805, 5.056, 18.989], [5.946, 1.112, 19.316], [4.222, 4.379, 20.046], [3.448, 6.226, 20.355], [8.279, 6.272, 23.78], [9.432, 1.018, 23.35], [5.439, 1.024, 21.768], [1.593, 2.764, 22.256], [0.541, 0.195, 13.878], [5.468, 9.765, 23.714], [6.53, 10.206, 17.686], [6.845, 6.266, 22.252], [6.942, 4.4, 15.063], [7.96, 4.517, 21.973], [0.734, 4.302, 17.631], [3.03, 6.267, 23.778], [3.708, 8.145, 19.966], [6.847, 9.769, 22.251], [5.648, 4.1, 13.387], [9.123, 8.577, 19.023], [-0.071, 9.56, 15.349], [4.193, 2.339, 19.856], [4.177, 8.011, 23.342], [1.592, 6.261, 22.255], [8.281, 9.768, 23.779], [7.134, 8.59, 18.596], [0.219, 6.269, 23.726], [6.845, 2.768, 22.258], [1.477, 9.687, 16.513], [8.316, 6.098, 18.843], [4.164, 10.636, 18.621], [9.358, 3.518, 19.422], [8.279, 4.396, 16.641], [2.874, 5.872, 16.139], [5.645, 7.397, 13.91], [6.257, 10.001, 14.825], [8.281, 2.767, 23.786], [5.468, 6.266, 23.719], [0.221, 2.764, 23.729], [2.709, 4.513, 21.97], [5.078, 1.53, 16.02], [6.722, 9.885, 20.122], [7.16, 2.451, 14.786], [3.198, 0.725, 14.258], [5.364, 4.625, 11.458], [10.263, 6.112, 12.416], [6.767, 2.811, 20.171], [0.552, 6.002, 19.855], [8.472, 5.681, 14.324], [5.559, 6.623, 11.253], [9.836, 6.996, 18.961], [5.462, 7.617, 19.085], [6.228, 7.803, 12.322], [5.067, 2.007, 13.971], [0.413, 4.226, 19.459], [5.58, 8.486, 15.309], [10.039, 5.441, 16.049], [3.494, 0.262, 16.449], [8.836, 10.382, 16.049], [5.533, 4.986, 16.208], [2.394, 1.895, 17.494], [5.991, 1.506, 11.913]]}, "run_times": ["melt and quench of 2 cells with the learned potential PET-MAD, 64 runs (166 atoms): 2,081 to 5,269 s each on 4 vCPUs (AMD EPYC, Intel Xeon).", "r²SCAN relaxation, 128 runs (166 atoms): 111 to 739 s each on 16 vCPUs (AMD EPYC, Intel Xeon).", "HSE06 single point, 4 runs (166 atoms): 415 to 2,049 s each on 16 vCPUs (AMD EPYC, Intel Xeon)."]}